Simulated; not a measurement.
{"formula": "V2WO8", "space_group": "Cm", "property": "pair of antisites", "of": {"defect": "V and W on each other's sites", "charge": 0}, "method": {"name": "r²SCAN supercell, relaxed in a fixed cell", "program": "dft", "known_error": "It wasn't checked against measurement; in our tests larger cells changed it by up to 0.52 eV, and may change it by more where the two atoms aren't neighbours or leave their sites."}, "notes": ["Two nearby atoms of unlike elements, from among V and W, were exchanged in a supercell of 99 atoms that repeats every 11.0 Å, and all atoms were relaxed in the fixed cell.", "Only the neutral defect was calculated, though in a crystal with a gap a charged one may cost less.", "An element's sites are numbered in the order in which the structure lists them.", "The values leave out spin–orbit coupling.", "The remaining notes are on the crystal's structure and ground state.", "The gap in r²SCAN is typically 20 to 30% too narrow, by our tests."], "values": {"energy_to_exchange_two_nearby_atoms_eV": 0.11}, "structure": {"cell": {"a": 18.967, "b": 3.665, "c": 4.107, "beta": 90.12}, "sites": [["V", "2a", 0, 0, 0], ["V", "2a", 0.3792, 0, 0.2066], ["W", "2a", 0.1899, 0, 0.0252], ["O", "2a", 0.0007, 0, 0.6158], ["O", "2a", 0.0908, 0, 0.0978], ["O", "2a", 0.1898, 0, 0.6052], ["O", "2a", 0.2884, 0, 0.1023], ["O", "2a", 0.3777, 0, 0.5907], ["O", "2a", 0.4806, 0, 0.0955], ["O", "2a", 0.6894, 0, 0.1147], ["O", "2a", 0.8981, 0, 0.112]], "relaxed_in": "r²SCAN", "starting_structure": "a calculated one from the Alexandria database"}, "ground_state": {"method": "r²SCAN", "program": "dft", "energy_above_hull_meV_per_atom": 25, "magnetic_order": "none"}, "notes_on_the_results": {"notes": ["The cheapest pair is V2–W (3.66 Å), whose exchange takes 0.11 eV.", "The mean distance to the atoms that were nearest to each site goes from 1.58 to 1.71 Å with W on V2's site (1 O) and from 1.85 to 1.81 Å with V on W's site (5 O, which end at 1.60 to 1.95 Å).", "The crystal's gap in r²SCAN is 1.62 eV, and the swap leaves no level deep in it, and no free electrons or holes.", "A learned potential (PET-OMat) finds the crystal itself ready to distort, which may be its own error, so DFT started from the undistorted crystal. Other minima weren't looked for, and one may be lower. Also relaxed: V1–W (3.60 Å), 0.04 eV higher."]}, "run_times": {"this_property": ["The learned potential PET-OMat, relaxations of a supercell with an antisite pair (99 atoms, 2 defect positions): 2.4 min on 16 vCPUs (AMD EPYC).", "r²SCAN relaxation in a fixed cell, 3 runs (99 atoms, 6 k-points): from 36 s (7 steps) to 47 s (8 steps) on 16 vCPUs (AMD EPYC), summing to 2.1 min.", "r²SCAN single point, 6 runs (99 atoms): from 36 s (16 k-points) to 45 s (6 k-points, spin-polarised) on 16 vCPUs (AMD EPYC), summing to 4.2 min.", "r²SCAN single point, 2 runs (11 atoms): 10 s (54 k-points) and 14 s (144 k-points) on 4 vCPUs (AMD EPYC).", "Together these used 2.4 vCPU-hours.", "Its runs, timed or not, include those on the perfect crystal."]}}